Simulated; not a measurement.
{"formula": "C4H9NO4S", "space_group": "Pc", "property": "electric field gradients and quadrupole couplings", "method": {"name": "r²SCAN+rVV10", "program": "dft", "known_error": "In our tests on 74 crystals, 83 quadrupole couplings of various elements lay typically 10% from the measured ones, and within 25% four times in five, though small ones can be far off."}, "notes": ["The gradients are for atoms at rest. Vzz is the tensor's principal value of largest size. A coupling is the size of eQVzz/h, for the isotope's tabulated quadrupole moment Q (Stone, IAEA, INDC(NDS)-0833, 2021). A site's number counts its element's sites in the structure's order.", "Our tests had no ²H, and no ¹⁴N in a molecule. Where water or a CH₃, NH₃ or NH₄ group turns, a measured coupling is an average, and can be far smaller.", "The remaining notes are on the crystal's structure and ground state.", "In a crystal of molecules, the gap in r²SCAN+rVV10 was typically 35 to 45% narrower than by G₀W₀ in our tests."], "caution": "Some of these results are doubtful; see the notes after them.", "values": {"sites": {"C1": {"Vzz_1e21_V_per_m2": 2.35, "asymmetry": 0.25}, "C2": {"Vzz_1e21_V_per_m2": 3.93, "asymmetry": 0.27}, "C3": {"Vzz_1e21_V_per_m2": 3.8, "asymmetry": 0.72}, "C4": {"Vzz_1e21_V_per_m2": 2.1, "asymmetry": 0.36}, "H1": {"Vzz_1e21_V_per_m2": 2.71, "asymmetry": 0.04, "isotope": "2H", "quadrupole_coupling_size_MHz": 0.187, "highest_NQR_line_MHz": 0.142}, "H2": {"Vzz_1e21_V_per_m2": 2.87, "asymmetry": 0.01, "isotope": "2H", "quadrupole_coupling_size_MHz": 0.199, "highest_NQR_line_MHz": 0.149}, "H3": {"Vzz_1e21_V_per_m2": 2.62, "asymmetry": 0.01, "isotope": "2H", "quadrupole_coupling_size_MHz": 0.181, "highest_NQR_line_MHz": 0.136}, "H4": {"Vzz_1e21_V_per_m2": 2.72, "asymmetry": 0.01, "isotope": "2H", "quadrupole_coupling_size_MHz": 0.188, "highest_NQR_line_MHz": 0.142}, "H5": {"Vzz_1e21_V_per_m2": 1.57, "asymmetry": 0.2, "isotope": "2H", "quadrupole_coupling_size_MHz": 0.108, "highest_NQR_line_MHz": 0.087}, "H6": {"Vzz_1e21_V_per_m2": 3.06, "asymmetry": 0.01, "isotope": "2H", "quadrupole_coupling_size_MHz": 0.212, "highest_NQR_line_MHz": 0.16}, "H7": {"Vzz_1e21_V_per_m2": 2.71, "asymmetry": 0.04, "isotope": "2H", "quadrupole_coupling_size_MHz": 0.187, "highest_NQR_line_MHz": 0.142}, "H8": {"Vzz_1e21_V_per_m2": 2.74, "asymmetry": 0.03, "isotope": "2H", "quadrupole_coupling_size_MHz": 0.189, "highest_NQR_line_MHz": 0.143}, "H9": {"Vzz_1e21_V_per_m2": 2.72, "asymmetry": 0.03, "isotope": "2H", "quadrupole_coupling_size_MHz": 0.188, "highest_NQR_line_MHz": 0.142}, "O1": {"Vzz_1e21_V_per_m2": -10.3, "asymmetry": 0.95, "isotope": "17O", "quadrupole_coupling_size_MHz": 6.35, "highest_NQR_line_MHz": 1.69}, "O2": {"Vzz_1e21_V_per_m2": -13.1, "asymmetry": 0.43, "isotope": "17O", "quadrupole_coupling_size_MHz": 8.09, "highest_NQR_line_MHz": 2.35}, "O3": {"Vzz_1e21_V_per_m2": -14.8, "asymmetry": 0.05, "isotope": "17O", "quadrupole_coupling_size_MHz": 9.17, "highest_NQR_line_MHz": 2.75}, "O4": {"Vzz_1e21_V_per_m2": 11.9, "asymmetry": 0.16, "isotope": "17O", "quadrupole_coupling_size_MHz": 7.36, "highest_NQR_line_MHz": 2.2}, "N": {"Vzz_1e21_V_per_m2": 0.63, "asymmetry": 0.82, "Vzz_axis": "at 16° to the line to its nearest atom, an H", "isotope": "14N", "quadrupole_coupling_size_MHz": 0.313, "highest_NQR_line_MHz": 0.299}, "S": {"Vzz_1e21_V_per_m2": -26.4, "asymmetry": 0.64, "isotope": "33S", "quadrupole_coupling_size_MHz": 44.2, "highest_NQR_line_MHz": 23.6}}}, "structure": {"cell": {"a": 6.781, "b": 4.778, "c": 12.152, "beta": 117.74}, "sites": [["C", "2a", 0, 0.0154, 0], ["C", "2a", 0.1924, 0.1767, 0.5185], ["C", "2a", 0.6147, 0.1656, 0.2205], ["C", "2a", 0.8113, 0.0177, 0.7419], ["H", "2a", 0.0575, 0.1479, 0.0826], ["H", "2a", 0.2977, 0.3577, 0.7655], ["H", "2a", 0.3454, 0.1835, 0.8967], ["H", "2a", 0.3687, 0.4611, 0.3983], ["H", "2a", 0.4361, 0.4712, 0.1199], ["H", "2a", 0.5527, 0.3327, 0.8787], ["H", "2a", 0.7605, 0.1486, 0.6592], ["H", "2a", 0.8617, 0.1121, 0.494], ["H", "2a", 0.9502, 0.1128, 0.2507], ["O", "2a", 0.2317, 0.37, 0.5978], ["O", "2a", 0.2991, 0.1406, 0.4591], ["O", "2a", 0.5019, 0.1363, 0.2737], ["O", "2a", 0.579, 0.3591, 0.136], ["N", "2a", 0.3898, 0.3545, 0.8608], ["S", "2a", 0.9029, 0.2555, 0.871]], "relaxed_in": "r²SCAN+rVV10", "starting_structure": "a measured one from the Crystallography Open Database"}, "ground_state": {"method": "r²SCAN+rVV10", "program": "dft", "energy_above_hull_meV_per_atom": 98, "magnetic_order": "none"}, "notes_on_the_results": {"notes": ["By Löwdin's projections, N's p orbital along the axis of Vzz holds 1.40 electrons, and the two across it 1.41 each on average. These counts move charge from anions to cations, so they compare only between sites with like neighbours, and to about 0.03 electron. In our tests an imbalance of under 0.2 electron followed the gradient poorly.", "Where the asymmetry is near 1, Vzz's sign and axis say little.", "The remaining notes are on the crystal's structure and ground state.", "Its volume ends 5% smaller than in the measured structure from which it began. The calculation leaves out thermal and zero-point expansion."]}, "run_times": {"this_property": ["r²SCAN+rVV10 single point with electric field gradients (38 atoms, 120 k-points): 17 s on 16 vCPUs (AMD EPYC).", "r²SCAN+rVV10 single point (38 atoms, 120 k-points): 24 s on 16 vCPUs (AMD EPYC).", "Together these used 11 vCPU-minutes."]}}